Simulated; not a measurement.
{"formula": "ZnO", "space_group": "P6_3mc", "property": "Pockels effect", "method": {"name": "r²SCAN perturbation theory for χ⁽²⁾, the Raman tensors, the Born charges and the vibrations at Γ, in a clamped cell at 0 K and at low optical frequency", "program": "The DFT code, with our own scripts for combining those by Veithen, Gonze and Ghosez's formula", "known_error": "In our tests on three crystals whose gaps in r²SCAN are under 1.5 eV, CdSe's r was 0.9 times the measured one, GaAs's 1.4 times, and CuCl's had the wrong sign."}, "notes": ["r is in Voigt's notation, with x along a and z along c. Symmetry gives the entries that aren't listed, and all change sign in the inverted crystal.", "Each largest value is over all polarisations of the light and directions of the field. The field's sense, which isn't given, is the one that makes r positive, and its parts' signs follow that.", "A field E changes the refractive index n by −n³rE/2.", "r²SCAN can make the gap of an oxide of Zn far too narrow and the electrons' response too large, as in our tests it made ZnO's d₃₃ three times what Zu et al. (arXiv:2304.14532) measured.", "The remaining notes are on the crystal's structure and ground state.", "A crystal with this formula and space group has been made, but this one began from another, predicted structure, and needn't have the same arrangement of atoms.", "The gap of an oxide of Zn, Cd, In or tetravalent Sn in r²SCAN is often half the real one."], "values": {"largest_r_pm_per_V": 4.28, "largest_n3r_pm_per_V": 40.5, "largest_n3r_over_the_permittivity_along_the_field_pm_per_V": 4.33, "of_the_largest_r": {"light_polarised": "along c", "field": "along c", "electrons_part_pm_per_V": 4.81, "ions_part_pm_per_V": -0.54, "clamped_permittivity_along_the_field": 9.37, "vibrations_that_give_most": [{"frequency_cm-1": 386, "part_pm_per_V": -0.53, "kinetic_energy": "80% on O and 20% on Zn"}]}, "r_pm_per_V": {"r33": 4.28, "r13": -2.13, "r51": -2.01}, "electrons_parts_pm_per_V": {"r33": 4.81, "r13": -2.21, "r51": -2.2}, "ions_parts_pm_per_V": {"r33": -0.54, "r13": 0.08, "r51": 0.19}, "refractive_indices_for_light_polarised": {"across c": 2.113, "along c": 2.116}}, "measured": ["Measured on ZnO (wurtzite, P63mc): refractive index 2 (in the basal plane, wavelength within 546-633 nm).", "Measured on ZnO (zincite, P63mc): refractive index 2 (at 656.3 nm, along c).", "Measured on ZnO (zincite, P63mc): refractive index 2.013 (at 589 nm, in the basal plane, natural mineral, contains Mn).", "Measured on ZnO (zincite, P63mc): refractive index 2.029 (at 589 nm, along c).", "Measured on ZnO (zincite, P63mc): refractive index 1.99 (at 670 nm, in the basal plane).", "Measured on ZnO (wurtzite, P63mc): refractive index 2.02 (single crystal, at 589 nm, along c, 298 K)."], "structure": {"cell": {"a": 3.224, "c": 15.732}, "sites": [["Zn", "2a", 0, 0, 0], ["Zn", "2b", "1/3", "2/3", 0.1665], ["Zn", "2b", "1/3", "2/3", 0.8333], ["O", "2a", 0, 0, 0.1252], ["O", "2b", "1/3", "2/3", 0.292], ["O", "2b", "1/3", "2/3", 0.9588]], "relaxed_in": "r²SCAN", "starting_structure": "a calculated one from the Open Quantum Materials Database"}, "ground_state": {"method": "r²SCAN", "program": "dft", "energy_above_hull_meV_per_atom": 6, "magnetic_order": "none"}, "notes_on_the_results": {"notes": ["The electrons' response keeps r²SCAN's own gap, which is about 1.2 eV on its k-mesh, though a mesh can miss the band edges. The cell is clamped, as above its acoustic resonances, so the part that a piezoelectric strain adds is left out.", "The product n³r is largest for about the same light and field as r.", "The ratio of n³r to the clamped permittivity along the field is largest for about the same light and field as r.", "The remaining notes are on the crystal's structure and ground state.", "The crystal lies 6 meV per atom above another structure of this formula, a measured one (COD 2300450) in space group P6_3mc too but with its atoms arranged differently."]}, "run_times": {"this_property": ["r²SCAN DFPT Raman tensors and χ⁽²⁾ with their ground state (12 atoms, 98 k-points, 507-point k-mesh for the density and further k-points of its own for the field's response): 4.1 min on 16 vCPUs (AMD EPYC).", "r²SCAN DFPT Γ-point phonons, permittivity and Born charges with their ground state (12 atoms, 200 k-points, 675-point k-mesh for the density and further k-points of its own for the field's response): 90 s on 16 vCPUs (AMD EPYC).", "Together these used 89 vCPU-minutes."]}}